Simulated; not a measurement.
{"step": "SiH2Cl2* → SiH2Cl* + Cl*", "covered_by": "F*, 8 in the cell, or 5.1 a nm²", "face": "PtSi(011)", "about": "Part of a network of reactions for the thermal atomic layer deposition of PtSi on itself. The slab was cut from the crystal at rev-vdW-DF2's lattice (a = 5.657, b = 3.626, c = 5.967 Å), and is 8.2 Å thick, with its lowest 50% of atoms held and Si outermost. In rev-vdW-DF2 it had the lowest surface energy of 37 endings of 9 low-index faces that aren't polar, each in its smallest cell, at chemical potentials midway between those of the film's equilibria with its two neighbouring solids. In rev-vdW-DF2's tests of this slab with Cl, CO and an adatom, a finer k-mesh than the energies' moved an energy of adsorption by up to 0.02 eV (1.4%), and more held layers by 0.11 eV (9.7%), where the percentages are of those energies' mean size.", "method": "Plane-wave PAW DFT in our DFT code. rev-vdW-DF2 made the structures and vibrations, from starts that learned potentials proposed, and r²SCAN+rVV10, optB88-vdW and RPBE are single points on those structures. optB88-vdW is close kin to rev-vdW-DF2, so their agreement shows little. RPBE has no dispersion, so it binds large fragments too weakly, to the slab and to each other. A star marks what is adsorbed. Energies are electronic, with no zero-point energy unless they say so. PET-MAD ran with D3 dispersion. The slab is Pt48Si48, with its lowest 48 atoms held, in a cell of 1.58 nm² by 25 Å, with a dipole correction. Its k-mesh is 2×2 shifted for structures and 2×2 shifted for energies, which are extrapolated from a Gaussian smearing of 0.2 eV. Each energy had a search for lower electronic states. rev-vdW-DF2's also tested for a magnet, and the other methods have spin only where it found one. In a bond or a structure the slab's atoms are marked (s) and the layer's (l), and z is from the slab's highest atom under the layer alone. Atoms count as bonded within 1.22 times the sum of their covalent radii plus 0.1 Å, and hollows of different stacking aren't told apart. Wavenumbers are with the slab held still, so by the reduced mass the stretch of a bond to one of its atoms is too low, by up to about half where that atom is much the lighter. The layer is held still too, so the stretch of a heavy atom's bond to one of its light atoms can be several times too low. The layer's copies are spectators, and whatever the equation names is added to them. Every structure has that same count, which stay whole on the slab but are arranged anew, and its energy is taken against the layer alone, as its own search arranged it, which needn't be the lowest way. What is added can squeeze the spectators into the rest of a small cell, which can cost more than on a wide face at this coverage. Only a metal atom that is added, bare or in a complex, may bond to spectators, and not if one of its ligands is their like. Any other bond to one counts as another species, and so as another step. Whether such a layer would form, or last at a process's temperature, isn't tested here. Each reactant and product is at its lowest found, in a cell of its own with the whole layer. But SiH2Cl2* was sought by landing the free molecule, so a lower form may lie behind a barrier. A path may pass through such a form, and the values still count from the given one.", "the_layer_alone_in_rev-vdW-DF2": {"copies_by_their_bonds": {"F to 1 Si": 8}}, "search": "The learned potential PET-MAD began 18 scans and 40 guesses with the bonds half made, tried tops in 112 further arrangements of the spectators, and refined the lowest. DFT tried 2 of its lowest paths, and a lower one may exist. Moves between sites, of the spectators too, are taken to be faster than the step.", "known_errors": ["Against 15 barriers of small molecules on Ru, Rh, Ir and NiAl, derived from measurements (three are those of functionals that match molecular beams, one of them RPBE), the mean absolute error was 0.41 eV (46% of the mean size) in rev-vdW-DF2, 0.50 (55%) in r²SCAN+rVV10, 0.35 (39%) in optB88-vdW and 0.16 (18%) in RPBE. On average rev-vdW-DF2 put the 7 from the gas 0.56 eV (77%) too low, the 5 splittings on the surface 0.29 eV (31%) too low and the 3 recombinations 0.28 eV (22%) too high. In rev-vdW-DF2, 29 differences between them of over 0.2 eV (0.87 on average) were 58% off, and 86% had the right sign. So rev-vdW-DF2 missed our pass mark (0.2 eV and 25%, with differences under 50% off and 85% right in sign). RPBE met it. Trends between faces are barely tested. No measured case had a halogen, a precursor or a large ligand, or was on Mo or a silicide.", "That check is of clean faces. Among spectators only two values were checked, water's binding among O on Ru and CO's barrier to burning among O on Rh (with 0.44 of a layer, against the measured 0.5), and the mean absolute error was 0.18 eV (20% of the mean size) in rev-vdW-DF2, 0.33 (37%) in r²SCAN+rVV10, 0.18 (21%) in optB88-vdW and 0.27 (30%) in RPBE. These are too few for a pass.", "A lower arrangement may exist. A fragment that is no step's reactant has seldom had such a start.", "Of 161 random states and tops on covered faces, a search twice as long from another seed found one lower by over 0.1 eV for 29 (18%), by 1.12 eV at most, and only a higher one for 25. It found one for 1 of the 2 that had none.", "In 14 random cases with no spin in the narrower cells, VASP's r²SCAN+rVV10 gave the saddles' heights over their two ends within 0.008 eV of this program's on average (1.0% of their mean size), and 0.04 eV at worst."], "outcome": "The top is a saddle that was converged on DFT's forces, with a negative curvature along its mode. DFT relaxations from its two sides gave the structures before and after it. Those could stop at 0.05 eV/Å, so either may be a shelf and no true minimum.", "top_above_the_reactants_eV": {"covered": {"rev-vdW-DF2": 1.78, "r²SCAN+rVV10": 1.8, "optB88-vdW": 1.84, "RPBE": 2.47, "range": "0.69 eV, 35% of their mean size (0.06 eV without RPBE)"}, "clean": {"rev-vdW-DF2": 0.43, "r²SCAN+rVV10": 0.42, "optB88-vdW": 0.52, "RPBE": 0.67}}, "top_above_the_free_molecule_eV": {"covered": {"rev-vdW-DF2": 1.43, "r²SCAN+rVV10": 1.38, "optB88-vdW": 1.37, "RPBE": 2.74, "range": "1.37 eV, 79% of their mean size (0.06 eV without RPBE)", "signs": "agree"}, "clean": {"rev-vdW-DF2": 0.07, "r²SCAN+rVV10": 0.01, "optB88-vdW": 0.06, "RPBE": 0.89}}, "top_above_the_products_eV": {"covered": {"rev-vdW-DF2": 1.63, "r²SCAN+rVV10": 1.72, "optB88-vdW": 1.73, "RPBE": 1.8, "range": "0.17 eV, 10% of their mean size (0.10 eV without RPBE)"}, "clean": {"rev-vdW-DF2": 1.76, "r²SCAN+rVV10": 2.0, "optB88-vdW": 1.79, "RPBE": 2.0}}, "reaction_energy_eV": {"covered": {"rev-vdW-DF2": 0.15, "r²SCAN+rVV10": 0.08, "optB88-vdW": 0.11, "RPBE": 0.67, "range": "0.59 eV, 234% of their mean size (0.07 eV without RPBE)", "signs": "agree"}, "clean": {"rev-vdW-DF2": -1.33, "r²SCAN+rVV10": -1.58, "optB88-vdW": -1.27, "RPBE": -1.34}}, "rise_of_the_top_from_the_clean_face_eV": {"rev-vdW-DF2": 1.36, "r²SCAN+rVV10": 1.37, "optB88-vdW": 1.31, "RPBE": 1.85, "range": "0.54 eV, 37% of their mean size (0.06 eV without RPBE)", "signs": "agree"}, "rates": {"about": "By transition-state theory, at kT/h over the highest in free energy of the top and the two sides, with no tunnelling, diffusion or count of equivalent paths. Where two fragments meet, a constant is per site, and is to be multiplied by both coverages. The adsorbate's atoms vibrate harmonically on a rigid slab, with imaginary modes and those under 50 cm⁻¹ raised to that, which understates the entropy of what is loosely bound. They leave out the layer's own vibrations and the entropy of its arrangements.", "°C": [200, 300, 400], "forward": {"rev-vdW-DF2_zero_point_change_to_the_top_eV": -0.01, "rev-vdW-DF2_prefactor_over_the_top_at_300_°C_per_s": "3.2e+11", "log10_rate_constant_per_s": {"rev-vdW-DF2": [-7.3, -4.0, -1.7], "r²SCAN+rVV10": [-7.6, -4.3, -1.9], "optB88-vdW": [-8.0, -4.6, -2.2], "RPBE": [-14.7, -10.1, -6.9], "range": [7.4, 6.1, 5.2], "range_without_RPBE": [0.7, 0.6, 0.5]}}, "backward": {"rev-vdW-DF2_zero_point_change_to_the_top_eV": -0.01, "rev-vdW-DF2_prefactor_over_the_top_at_300_°C_per_s": "4.1e+12", "log10_rate_constant_per_s": {"rev-vdW-DF2": [-4.6, -1.6, 0.5], "r²SCAN+rVV10": [-5.6, -2.4, -0.2], "optB88-vdW": [-5.7, -2.5, -0.3], "RPBE": [-6.4, -3.1, -0.7], "range": [1.8, 1.5, 1.2], "range_without_RPBE": [1.1, 0.9, 0.8]}}, "from_the_gas": {"about": "Of an ideal gas that is trapped at every collision, and then either leaves or takes this step, on 15 sites a nm². It assumes a free way to where the path begins, which may be a ready hole in the layer, so the real chance may be orders of magnitude lower.", "collisions_per_site_and_s_at_10_Pa": [8000.0, 7300.0, 6700.0], "log10_chance_per_collision_if_the_way_in_is_free": {"rev-vdW-DF2": [-20.2, -17.3, -15.3], "r²SCAN+rVV10": [-19.6, -16.8, -14.8], "optB88-vdW": [-19.5, -16.7, -14.8], "RPBE": [-34.1, -28.8, -25.0], "range": [14.6, 12.1, 10.2], "range_without_RPBE": [0.7, 0.6, 0.5]}}}, "in_rev-vdW-DF2": {"apart": {"SiH2Cl2*": "it lies clear of the slab", "Cl*": "Cl to 1 Si", "SiH2Cl*": "Si to 1 Pt"}, "along_the_path": {"before": {"eV_against_the_top_on_the_structures_mesh": -1.77, "parting_Cl1–Si2_Å": 2.06, "bonded": "it lies clear of the slab"}, "top": {"eV_against_the_top_on_the_structures_mesh": 0.0, "parting_Cl1–Si2_Å": 2.69, "bonded": "Cl to 1 Pt; Si to 1 Pt"}, "after": {"eV_against_the_top_on_the_structures_mesh": -0.98, "parting_Cl1–Si2_Å": 3.93, "bonded": "Cl to 1 Si; Si to 1 Pt"}}, "at_the_top": {"bonds_to_the_slab_Å": {"Cl1–Pt(s)": [2.5], "Si2–Pt(s)": [2.61]}, "own_bonds_Å": {"Cl1–Si2": 2.69, "Si2–H3": 1.49, "Si2–H4": 1.48, "Si2–Cl5": 2.07}, "bader_charge_e": -0.03, "bader_charges_e": {"Cl1": -0.45, "Si2": 2.33, "H3": -0.6, "H4": -0.6, "Cl5": -0.71}, "work_function_eV": {"the_layer_alone": 6.17, "with_it": 6.13}, "wavenumbers_cm-1": "126i 56 73 88 109 164 206 230 498 604 639 793 1032 2179 2188", "to_the_nearest_spectators_Å": ["H3–F(l) 2.14", "Si2–F(l) 2.79", "Cl1–F(l) 2.97"], "structure_Å": "Cl1 0.00 0.00 1.51; Si2 2.64 0.03 2.07; H3 3.93 -0.68 2.28; H4 1.82 -0.50 3.18; Cl5 2.96 2.04 2.46; Pt(s) -0.07 0.84 -0.84; Pt(s) 2.74 -0.16 -0.53; F(l) 5.80 -0.08 1.43; F(l) 2.31 -2.71 1.65; F(l) -2.87 0.74 1.48"}}, "notes": ["The two faces' tops are bound in unlike ways, so their difference includes a change of path.", "In RPBE the reactant lies above the free molecule at this structure, so barriers and rates from that state mean little there."], "notes_on_the_results": {"doubts": ["Cl*, with the layer, moves an atom of the slab by about 1.63 Å, so it doesn't simply lie on the face as that was cut."]}, "run_times": ["a search for a fragment's layers with the learned potential PET-MAD (120 atoms): 4,439 s on 16 vCPUs (AMD EPYC).", "anneals by molecular dynamics, and relaxations with a learned potential, and not DFT (104 atoms): 102 s on one shared H100.", "relaxations with a learned potential, and not DFT (104 atoms): 1 s on one shared H100.", "rev-vdW-DF2 relaxation of a slab in our DFT code, 3 runs (104 atoms): 104 to 128 s each on 16 vCPUs (AMD EPYC, Intel Xeon).", "rev-vdW-DF2 single point on a slab in our DFT code, with a search for lower electronic states, 3 runs (104 to 109 atoms): 52 to 448 s each on 16 vCPUs (AMD EPYC).", "a search for a fragment's poses with the learned potential PET-MAD (101 atoms): 426 s on 16 vCPUs (Intel Xeon).", "a search for a step's saddles with the learned potential PET-MAD, 2 runs (101 to 109 atoms): 1,195 to 2,156 s each on 16 vCPUs (AMD EPYC, Intel Xeon).", "a search for a fragment's poses among spectators with the learned potential PET-MAD (109 atoms): 405 s on 16 vCPUs (AMD EPYC).", "rev-vdW-DF2 search for a saddle and its ends in our DFT code, with the learned potential PET-MAD choosing the steps (109 atoms): 1,317 s on 16 vCPUs (Intel Xeon).", "r²SCAN+rVV10 single point on a slab in our DFT code, with a search for lower electronic states, 2 runs (104 to 109 atoms): 151 to 228 s each on 16 vCPUs (AMD EPYC).", "optB88-vdW single point on a slab in our DFT code, with a search for lower electronic states, 2 runs (104 to 109 atoms): 65 to 89 s each on 16 vCPUs (AMD EPYC, Intel Xeon).", "RPBE single point on a slab in our DFT code, with a search for lower electronic states, 2 runs (104 to 109 atoms): 35 to 36 s each on 16 vCPUs (AMD EPYC).", "rev-vdW-DF2 force constants of an adsorbate by finite differences in our DFT code (109 atoms): 514 s on 16 vCPUs (AMD EPYC)."]}